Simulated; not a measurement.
{"formula": "Hf2Pd2GaSb", "space_group": "I-42d", "property": "electronic permittivity and Born charges", "method": {"name": "HSE06 perturbation theory, with the ions held, on the structure from r²SCAN", "program": "dft", "known_error": "In our tests of HSE06 on 19 crystals without moments, the electronic permittivity was typically 2% from the measured one, and at worst 35% too low."}, "notes": ["The structure's stability wasn't tested in HSE06.", "The values leave out spin–orbit coupling.", "The remaining notes are on the crystal's structure and ground state.", "In an intermetallic compound, boride, carbide or silicide of a transition metal, the gap in r²SCAN can be too wide as well as too narrow."], "caution": "Some of these results are doubtful; see the notes after them.", "structure": {"cell": {"a": 6.235, "c": 12.431}, "sites": [["Hf", "8c", 0, 0, 0.2435], ["Pd", "8d", 0.2469, 0.25, 0.125], ["Ga", "4a", 0, 0, 0], ["Sb", "4b", 0, 0, 0.5]], "relaxed_in": "r²SCAN", "starting_structure": "a calculated one from the Open Quantum Materials Database"}, "values": {"electronic_permittivity": null, "refractive_index": null, "principal_refractive_indices": null, "birefringence": null, "reflectance_below_the_gap": null, "electronic_polarisability_Å3_per_formula_unit": null, "electronic_permittivity_tensor": null, "born_charges_e": null}, "ground_state": {"method": "r²SCAN", "program": "dft", "energy_above_hull_meV_per_atom": 0, "magnetic_order": "none"}, "notes_on_the_results": {"notes": ["The numbers that follow are only as calculated, and are too unsure to count as results. The response to a field didn't converge with the k-points of our usual mesh, and no finer one was run.", "Electronic permittivity ε∞, with the ions held: 15.89 in the plane of a and b and 15.91 along c, with a mean of 15.90. Well below the gap and above the vibrations, the mean gives a refractive index of 3.987, and the birefringence is 0.001, with the higher index for a field along c.", "Born charges in e, as means over directions: Hf +2.85 (principal values +2.45, +2.85 and +3.26), Pd −3.43 (principal values −3.85, −3.43 and −3.01), Ga +0.71, Sb +0.45.", "Where the gap without exact exchange is narrow or closed, as it is here, HSE06's electronic permittivity can be far off."]}, "run_times": {"this_property": ["HSE06 single point (12 atoms, 32 k-points): 24 s on 16 vCPUs (Intel Xeon).", "HSE06 DFPT permittivity and Born charges with their ground state (12 atoms, 32 k-points): 21 min on 16 vCPUs (Intel Xeon).", "Together these used 5.7 vCPU-hours."]}}